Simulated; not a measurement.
{"formula": "LiGaTe2", "space_group": "I-42d", "property": "cell", "units": {"volume": "Å³ per atom", "a": "Å", "c": "Å"}, "notes": ["A calculated cell leaves out zero-point and thermal expansion, unless its method names them.", "The starting structure is a calculated one from the Materials Project, with 8 atoms in the primitive cell.", "A method without structure_from relaxed the crystal itself. Its time sums all of its runs on this crystal, with any search of magnetic orders. A method with structure_from starts from that ground state, whose runs its time leaves out, and so does one with relaxed_again_from, which then relaxes the crystal by its own method. Runs on elements and free atoms, which many crystals share, are mostly left out too. Machines differ, so like runs' times can differ severalfold. K-points are counted before symmetry."], "calculated": {"the local density approximation": [{"method": "LDA", "program": "our DFT code", "values": {"volume": 28.15, "a": 6.218, "c": 11.646}, "vCPU_hours": 0.039, "longest_run": "Our DFT code, LDA single point with band energies (8 atoms, 75 k-points, bands at 49 k-points): 9 s on 4 vCPUs (AMD EPYC)"}], "GGAs": [{"method": "AM05", "program": "VASP 6.6.1", "values": {"volume": 29.94, "a": 6.365, "c": 11.825}}, {"method": "BLYP", "program": "our DFT code", "values": {"volume": 32.65, "a": 6.513, "c": 12.317}, "vCPU_hours": 0.041, "longest_run": "Our DFT code, BLYP relaxation (8 atoms, 36 k-points, 6 steps): 11 s on 4 vCPUs (AMD EPYC)"}, {"method": "PBE", "program": "VASP 6.6.1", "values": {"volume": 30.78, "a": 6.413, "c": 11.975}}, {"method": "PBE", "program": "our DFT code", "values": {"volume": 30.74, "a": 6.405, "c": 11.99}, "vCPU_hours": 0.039, "longest_run": "Our DFT code, PBE relaxation (8 atoms, 36 k-points, 6 steps): 10 s on 4 vCPUs (AMD EPYC)"}, {"method": "PBEsol", "program": "our DFT code", "values": {"volume": 29.3, "a": 6.32, "c": 11.737}, "vCPU_hours": 0.039, "longest_run": "Our DFT code, PBEsol single point with band energies (8 atoms, 36 k-points, bands at 49 k-points): 8 s on 4 vCPUs (AMD EPYC)"}, {"method": "PBEsol", "program": "VASP 6.6.1", "values": {"volume": 29.36, "a": 6.314, "c": 11.786}}, {"method": "revPBE", "program": "our DFT code", "values": {"volume": 31.88, "a": 6.494, "c": 12.094}, "vCPU_hours": 0.041, "longest_run": "Our DFT code, revPBE relaxation (8 atoms, 36 k-points, 6 steps): 8 s on 4 vCPUs (AMD EPYC)"}, {"method": "RPBE", "program": "our DFT code", "values": {"volume": 32.16, "a": 6.509, "c": 12.147}, "vCPU_hours": 0.04, "longest_run": "Our DFT code, RPBE single point with band energies (8 atoms, 32 k-points, bands at 39 k-points): 9 s on 4 vCPUs (AMD EPYC)"}], "GGAs with dispersion forces": [{"method": "BEEF-vdW", "program": "VASP 6.6.1", "values": {"volume": 31.2, "a": 6.415, "c": 12.13}}, {"method": "optB86b-vdW", "program": "VASP 6.6.1", "values": {"volume": 29.95, "a": 6.352, "c": 11.876}}, {"method": "optB88-vdW", "program": "VASP 6.6.1", "values": {"volume": 30.33, "a": 6.368, "c": 11.967}}, {"method": "PBE+D3", "program": "our DFT code", "values": {"volume": 28.92, "a": 6.259, "c": 11.809}, "vCPU_hours": 0.048, "longest_run": "Our DFT code, PBE+D3 relaxation (8 atoms, 36 k-points, 6 steps): 10 s on 4 vCPUs (AMD EPYC)"}, {"method": "rev-vdW-DF2", "program": "VASP 6.6.1", "values": {"volume": 30.04, "a": 6.355, "c": 11.9}}, {"method": "revPBE+D3", "program": "our DFT code", "values": {"volume": 28.29, "a": 6.21, "c": 11.737}, "vCPU_hours": 0.044, "longest_run": "Our DFT code, revPBE+D3 single point with band energies (8 atoms, 36 k-points, bands at 23 k-points): 9 s on 4 vCPUs (AMD EPYC)"}, {"method": "rVV10", "program": "VASP 6.6.1", "values": {"volume": 30.73, "a": 6.383, "c": 12.067}}, {"method": "vdW-DF-cx", "program": "VASP 6.6.1", "values": {"volume": 29.78, "a": 6.354, "c": 11.8}}, {"method": "vdW-DF2", "program": "VASP 6.6.1", "values": {"volume": 33.12, "a": 6.533, "c": 12.415}}, {"method": "vdW-DF3-opt2", "program": "VASP 6.6.1", "values": {"volume": 29.79, "a": 6.335, "c": 11.879}}], "meta-GGAs": [{"method": "LAK", "program": "VASP 6.6.1", "values": {"volume": 31.77, "a": 6.477, "c": 12.118}}, {"method": "MS2", "program": "VASP 6.6.1", "values": {"volume": 29.66, "a": 6.329, "c": 11.849}}, {"method": "r²SCAN", "program": "our DFT code", "values": {"volume": 30.04, "a": 6.377, "c": 11.821}, "vCPU_hours": 0.073, "longest_run": "Our DFT code, r²SCAN single point with band energies (8 atoms, 36 k-points, bands at 49 k-points): 16 s on 4 vCPUs (Intel Xeon 6975P-C)"}, {"method": "r²SCAN", "program": "VASP 6.6.1", "values": {"volume": 30.14, "a": 6.378, "c": 11.854}}, {"method": "r²SCAN", "program": "ABINIT 10.8.3", "values": {"volume": 30.11, "a": 6.375, "c": 11.852}}, {"method": "r²SCAN+D3", "program": "our DFT code", "values": {"volume": 29.33, "a": 6.317, "c": 11.759}, "vCPU_hours": 0.053, "longest_run": "Our DFT code, r²SCAN+D3 relaxation (8 atoms, 36 k-points, 6 steps): 12 s on 4 vCPUs (AMD EPYC)"}, {"method": "r²SCAN+D4", "program": "our DFT code", "values": {"volume": 29.56, "a": 6.336, "c": 11.782}, "vCPU_hours": 0.051, "longest_run": "Our DFT code, r²SCAN+D4 relaxation (8 atoms, 36 k-points, 6 steps): 11 s on 4 vCPUs (AMD EPYC)"}, {"method": "r²SCAN+rVV10", "program": "our DFT code", "values": {"volume": 29.48, "a": 6.335, "c": 11.754}, "vCPU_hours": 0.12, "longest_run": "Our DFT code, r²SCAN+rVV10 single point (8 atoms, 200 k-points): 19 s on 4 vCPUs (Intel Xeon 6975P-C)"}, {"method": "SCAN", "program": "VASP 6.6.1", "values": {"volume": 29.85, "a": 6.351, "c": 11.843}}], "hybrid functionals": [{"method": "B3LYP", "program": "our DFT code", "values": {"volume": 31.41, "a": 6.44, "c": 12.118}, "vCPU_hours": 0.36, "longest_run": "Our DFT code, B3LYP single point with band energies (8 atoms, 75 k-points, bands at 3 k-points): 38 s on 16 vCPUs (AMD EPYC)"}, {"method": "HSE06", "program": "our DFT code", "values": {"volume": 30.04, "a": 6.377, "c": 11.821}, "vCPU_hours": 0.33, "longest_run": "Our DFT code, HSE06 single point with band energies (8 atoms, 75 k-points, bands at 3 k-points): 31 s on 16 vCPUs (AMD EPYC)"}, {"method": "HSE06", "program": "VASP 6.6.1", "values": {"volume": 29.87, "a": 6.349, "c": 11.857}}, {"method": "HSE06+D3", "program": "our DFT code", "values": {"volume": 27.89, "a": 6.184, "c": 11.669}, "vCPU_hours": 0.31, "longest_run": "Our DFT code, HSE06 single point with band energies (8 atoms, 75 k-points, bands at 5 k-points): 30 s on 16 vCPUs (AMD EPYC)"}, {"method": "HSEsol", "program": "our DFT code", "values": {"volume": 29.06, "a": 6.304, "c": 11.7}, "vCPU_hours": 0.71, "longest_run": "Our DFT code, HSEsol relaxation (8 atoms, 3×3×3 k-mesh, 5 steps): 94 s on 16 vCPUs (AMD EPYC)"}, {"method": "PBE0", "program": "our DFT code", "values": {"volume": 29.85, "a": 6.354, "c": 11.829}, "vCPU_hours": 0.44, "longest_run": "Our DFT code, PBE0 relaxation (8 atoms, 3×3×3 k-mesh, 4 steps): 40 s on 16 vCPUs (Intel Xeon)"}, {"method": "r²SCAN0", "program": "our DFT code", "values": {"volume": 29.63, "a": 6.354, "c": 11.743}, "vCPU_hours": 0.45, "longest_run": "Our DFT code, r²SCAN0 single point with band energies (8 atoms, 75 k-points, bands at 3 k-points): 44 s on 16 vCPUs (Intel Xeon)"}, {"method": "r²SCANh", "program": "our DFT code", "values": {"volume": 29.93, "a": 6.37, "c": 11.804}, "vCPU_hours": 0.34, "longest_run": "Our DFT code, r²SCANh single point with band energies (8 atoms, 75 k-points, bands at 3 k-points): 38 s on 16 vCPUs (AMD EPYC)"}]}, "without_a_value": [{"methods": ["revTPSS in VASP"], "why": "Our set-up doesn't run it."}, {"methods": ["r²SCAN-L in VASP"], "why": "Our set-up doesn't run it."}, {"methods": ["OFR2 in VASP"], "why": "Our set-up doesn't run it."}]}